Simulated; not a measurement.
{"formula": "Ca2LaInTe4", "space_group": "P2/m", "property": "band gap", "method": {"name": "HSE06, without phonons or spin–orbit coupling, but for the values that name the coupling", "program": "dft"}, "notes": ["The change that spin–orbit coupling makes to the gap is from HSE06 made self-consistent with it.", "Coordinates of k are in the reciprocal axes of the conventional cell."], "caution": "The crystal's structure or ground state is in some doubt; see the notes after the results.", "values": {"band_gap_eV": 0.25, "gap_type": "indirect", "valence_top_at": "zone-boundary point k = (0, 0, 0.5)", "conduction_bottom_at": "Γ", "least_direct_gap_eV": 0.78, "least_direct_gap_at": "zone-boundary point k = (0.5, 0, −0.5)", "band_gap_with_spin_orbit_eV": 0.22, "least_direct_gap_with_spin_orbit_eV": 0.76}, "structure": {"cell": {"a": 7.801, "b": 4.573, "c": 8.038, "beta": 108.82}, "sites": [["Ca", "1a", 0, 0, 0], ["Ca", "1f", 0, 0.5, 0.5], ["La", "1e", 0.5, 0.5, 0], ["In", "1g", 0.5, 0, 0.5], ["Te", "2m", 0.2448, 0, 0.7522], ["Te", "2n", 0.2397, 0.5, 0.2377]], "relaxed_in": "r²SCAN+rVV10", "starting_structure": "a calculated one from the Alexandria database"}, "ground_state": {"method": "r²SCAN+rVV10", "program": "dft", "energy_above_hull_meV_per_atom": 100, "band_gap_eV": 0.0, "band_gap_with_spin_orbit_eV": 0.0, "magnetic_order": "none"}, "notes_on_the_results": {"notes": ["The remaining notes are on the crystal's structure and ground state.", "The ground state's bands, in r²SCAN+rVV10, touch or overlap only slightly, and that functional can close a real gap."], "on_the_method": {"known_error": "In our tests on 27 semiconductors to which it gave under 1 eV, HSE06 missed the measured gap by 0.2 eV on average."}}, "run_times": {"this_property": ["HSE06 single point with band energies, 6 runs (8 atoms): from 14 s to 27 s (both of those: 45 k-points, bands at 7 k-points) on 16 vCPUs (AMD EPYC), summing to 2.1 min.", "HSE06+SOC single point with band energies, 2 runs (8 atoms, 45 k-points): 2.1 min (bands at 2 k-points) and 2.5 min (bands at 7 k-points) on 32 vCPUs (AMD EPYC).", "Together these used 3.0 vCPU-hours."]}}